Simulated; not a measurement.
{"subject": "Diffusion of Ru in place of Ta, with one Ta vacancy, along the Σ7 (21-30) twin boundary of TaN (WC type)", "series": ["Vacancies, alone or with a guest, diffusing along the Σ7 (21-30) twin boundary of TaN (WC type), in which the moving element changes", "Diffusion of Ru in place of Ta, with one Ta vacancy, along grain boundaries of TaN (WC type), in which the boundary changes"], "method": "Plane-wave PAW r²SCAN, at a cutoff of 510 eV, with no spin–orbit coupling, zero-point energy, tunnelling or entropy. The periodic cell has 208 sites and one defect, 9.7 Å from its images. Its size is fixed, as are the atoms at its second boundary, 13.0 Å away. The perfect crystal's cell has 128 sites, and meshes that are about as dense. The perfect crystal's lowest form was also relaxed in r²SCAN in a cell of 432 sites. That changes its lowest energy by -0.22 eV in r²SCAN, and the segregation energies count from there. PBEsol and RPBE take r²SCAN's change. The perfect crystal's barriers are still the smaller cell's. A learned potential proposed the defect's forms and the hops between them, some of several atoms at once, within about 4.5 Å of the boundary. An optimiser of ours then relaxed on r²SCAN's forces the forms that might be lowest, and the forms and saddles of the lowest routes, aiming at 0.03 eV/Å, on 4 k-points and with a Gaussian smearing of 0.25 eV. Those runs had no spin. It passed by those of the host's hops that the potential, corrected by the case's DFT results, put about 0.3 eV or more under their route's top. For some lesser hop it found only a path that stays under the route's top, and no saddle. Hops in which atoms pass from site to site in a ring round the cell were left out. Each relaxed hop was traced from end to end, in steps that move no atom by more than about 1 Å, so a short one may have no points but its ends and its top. No frequencies were calculated. Each energy is a single point on 23 k-points, with a search for lower electronic states, extrapolated from a smearing of 0.15 eV. There the program solves a few k-points and interpolates to the rest, and the search's trials take a coarser mesh. The other methods are such single points on r²SCAN's deciding structures, on 23 k-points, scaled to their own volume of TaN: PBEsol (480 eV, lengths × 0.9954) and RPBE (480 eV, lengths × 1.0098). Lengths, charges and moments are r²SCAN's. A route is a chain of hops that carries Ru on without end, at least partly along the named direction, and its migration barrier is its highest point over that defect's lowest form. A guest and its vacancy or extra atom travel together, within about half the cell's width, so routes on which they part are left out. Of the host's atoms only Ta was sent from site to site, so forms and routes with antisites weren't sought, though any that turned up count. They could raise or lower the barrier. Each migration barrier counts from the lowest state in its own cell, so where the boundary binds the mover it can have a higher one than the crystal and still carry more.", "known_errors": "In random cases without a gap, a second search, twice as hard and on another potential, changed the easiest direction's value by 0.03 eV on average (2% of the mean value), and by over 0.1 eV in 4 of 32, and the other direction's by 0.02 eV on average (1% of the mean value), and by over 0.1 eV in 3 of 32. In tests, mostly of metals' grain boundaries, a new search in a cell of about twice the area changed the easiest direction's value by 0.15 eV on average (8% of the mean value), and by over 0.1 eV in 7 of 12, and the other direction's by 0.13 eV on average (6% of the mean value), and by over 0.1 eV in 3 of 11. One ordered boundary or interface at 0 K isn't a real one, which is more disordered and has many routes. ", "lab_check": "Too few measurements could be compared to pass or fail our migration barriers in conducting compounds. The mean error of r²SCAN was 1.56 eV for 3 loosely measured activation energies of guests in films of TiN (205% of their size, with all of ours too high). Such measurements disagree widely, and a film may have open gaps between its grains.", "clean_boundary": {"method": "r²SCAN", "crystal": "WC type", "sigma": 7, "disorientation_deg": 38.21, "energy_J_m2": 2.008, "excess_volume_A": 0.55, "work_of_separation_J_m2": 4.87, "roomiest_hole_radius_A": 2.34, "roomiest_hole_radius_in_the_bulk_A": 1.84, "repeat_in_coincidence_cells": 1, "found_by": "A search of 1,916 trials on interatomic potentials, ranked by the learned PET-MAD, varied the grains' slide, the boundary's number of atoms and its repeat, at the crystal's composition. r²SCAN relaxed the lowest candidates, and this is the lowest of those that ended soundly, or the simplest that ties with it. Another form lies within 3% of its energy.", "parted_faces": "That work of separation is to the faces that its cut leaves. "}, "doubts": ["Some of these results are doubtful; see the notes after them."], "in_the_perfect_crystal": [{"defect": "Ru in place of Ta, with one Ta vacancy", "searched": {"PET-MAD": {"starts": 41, "forms": 28, "paths": 444}, "r²SCAN": {"forms": 11, "paths": 3, "further_tops_looked_at": 1}}, "forms": [{"form": "A", "Ru": {"neighbours_A": {"N": [1.95, 1.95, 1.95]}, "next_atom_beyond_those_A": 3.25, "Voronoi_volume_A3": 14.8, "from_the_nearest_Ta_site_A": 1.44, "Bader_charge_e": 0.52}, "emptiest_Ta_site_before_it_was_emptied": {"neighbours_A": {"N": [2.23, 2.23, 2.23, 2.23, 2.23, 2.23]}, "next_atom_beyond_those_A": 2.88, "Voronoi_volume_A3": 10.8}, "nearest_atom_to_that_site_now_A": 1.44, "Ru_to_that_A": 1.44, "over_the_lowest_form_eV": {"r²SCAN": 0.0}}, {"form": "B", "Ru": {"neighbours_A": {"N": [2.16, 2.16, 2.17, 2.17]}, "next_atom_beyond_those_A": 2.6, "Voronoi_volume_A3": 11.7, "from_the_nearest_Ta_site_A": 0.28, "Bader_charge_e": 0.53, "moment_muB": 0.72}, "emptiest_Ta_site_before_it_was_emptied": {"neighbours_A": {"N": [2.23, 2.23, 2.23, 2.23, 2.23, 2.23]}, "next_atom_beyond_those_A": 2.88, "Voronoi_volume_A3": 10.8}, "nearest_atom_to_that_site_now_A": 2.29, "Ru_to_that_A": 2.7, "over_the_lowest_form_eV": {"r²SCAN": 0.69}}, {"form": "C", "Ru": {"neighbours_A": {"N": [2.17, 2.17, 2.18, 2.18]}, "next_atom_beyond_those_A": 2.58, "Voronoi_volume_A3": 11.4, "from_the_nearest_Ta_site_A": 0.32, "Bader_charge_e": 0.42, "moment_muB": 0.3}, "emptiest_Ta_site_before_it_was_emptied": {"neighbours_A": {"N": [2.23, 2.23, 2.23, 2.23, 2.23, 2.23]}, "next_atom_beyond_those_A": 2.88, "Voronoi_volume_A3": 10.8}, "nearest_atom_to_that_site_now_A": 2.31, "Ru_to_that_A": 3.23, "over_the_lowest_form_eV": {"r²SCAN": 0.71}}], "main_hops": [{"hop": 1, "between_forms": ["B", "B"], "atoms_that_move_A": [["Ru", 2.46]], "Ru_at_the_top": {"neighbours_A": {"N": [1.89, 1.89]}, "next_atom_beyond_those_A": 2.52, "Voronoi_volume_A3": 13.6, "Bader_charge_e": 0.58, "moment_muB": 0.91}, "top_over_its_two_ends_eV": {"r²SCAN": [2.52, 2.52]}, "top_over_the_lowest_form_eV": {"r²SCAN": 3.2}}, {"hop": 2, "between_forms": ["C", "C"], "atoms_that_move_A": [["Ta", 2.6]], "Ta_at_the_top": {"neighbours_A": {"N": [1.93, 1.93]}, "next_atom_beyond_those_A": 2.54, "Voronoi_volume_A3": 12.9, "Bader_charge_e": 2.06, "moment_muB": -0.04}, "top_over_its_two_ends_eV": {"r²SCAN": [2.86, 2.86]}, "top_over_the_lowest_form_eV": {"r²SCAN": 3.57}}], "lowest_route_in_any_direction": {"hops_in_a_repeat": 4, "repeat_A": 2.94, "highest_hop": 2, "migration_barrier_eV": {"r²SCAN": 3.57, "PBEsol": 3.88, "RPBE": 3.59}}}], "at_the_boundary": [{"defect": "Ru in place of Ta, with one Ta vacancy", "searched": {"PET-MAD": {"starts": 168, "forms": 252, "paths": 1301}, "r²SCAN": {"forms": 65, "paths": 28, "further_tops_looked_at": 23}}, "forms": [{"form": "A", "Ru": {"height_A": 0.99, "neighbours_A": {"N": [2.1, 2.1, 2.12, 2.12]}, "next_atom_beyond_those_A": 2.85, "Voronoi_volume_A3": 13.9, "from_the_nearest_Ta_site_A": 0.08, "Bader_charge_e": 0.06, "moment_muB": 0.0}, "emptiest_Ta_site_before_it_was_emptied": {"height_A": 3.78, "neighbours_A": {"N": [2.12, 2.12, 2.22, 2.22, 2.24, 2.24]}, "next_atom_beyond_those_A": 2.88, "Voronoi_volume_A3": 10.6}, "nearest_atom_to_that_site_now_A": 2.17, "Ru_to_that_A": 2.83, "over_the_lowest_form_eV": {"r²SCAN": 0.0}}, {"form": "B", "Ru": {"height_A": 1.44, "neighbours_A": {"N": [1.93, 2.01]}, "next_atom_beyond_those_A": 2.74, "Voronoi_volume_A3": 16.4, "from_the_nearest_Ta_site_A": 0.09, "Bader_charge_e": -0.2, "moment_muB": -0.0}, "emptiest_Ta_site_before_it_was_emptied": {"height_A": 3.48, "neighbours_A": {"N": [2.14, 2.14, 2.15, 2.15, 2.24, 2.24]}, "next_atom_beyond_those_A": 2.88, "Voronoi_volume_A3": 10.9}, "nearest_atom_to_that_site_now_A": 2.2, "Ru_to_that_A": 3.56, "over_the_lowest_form_eV": {"r²SCAN": 0.8}}, {"form": "C", "Ru": {"height_A": 1.38, "neighbours_A": {"N": [1.98, 2.05]}, "next_atom_beyond_those_A": 2.57, "Voronoi_volume_A3": 17.5, "from_the_nearest_Ta_site_A": 0.24, "Bader_charge_e": -0.24, "moment_muB": -0.01}, "emptiest_Ta_site_before_it_was_emptied": {"height_A": 1.42, "neighbours_A": {"N": [1.96, 2.06]}, "next_atom_beyond_those_A": 2.88, "Voronoi_volume_A3": 17.0}, "nearest_atom_to_that_site_now_A": 2.08, "Ru_to_that_A": 3.12, "over_the_lowest_form_eV": {"r²SCAN": 0.87}}, {"form": "D", "Ru": {"height_A": 0.31, "neighbours_A": {"N": [2.04, 2.06, 2.06, 2.13, 2.14]}, "next_atom_beyond_those_A": 2.88, "Voronoi_volume_A3": 11.7, "from_the_nearest_Ta_site_A": 0.26, "Bader_charge_e": 0.74}, "emptiest_Ta_site_before_it_was_emptied": {"height_A": 1.6, "neighbours_A": {"N": [2.0, 2.06, 2.08, 2.08]}, "next_atom_beyond_those_A": 2.75, "Voronoi_volume_A3": 12.5}, "nearest_atom_to_that_site_now_A": 1.96, "Ru_to_that_A": 2.82, "over_the_lowest_form_eV": {"r²SCAN": 1.82}}, {"form": "E", "Ru": {"height_A": 0.69, "neighbours_A": {"N": [1.99, 2.02]}, "next_atom_beyond_those_A": 2.62, "Voronoi_volume_A3": 16.4, "from_the_nearest_Ta_site_A": 1.23, "Bader_charge_e": -0.28}, "emptiest_Ta_site_before_it_was_emptied": {"height_A": 0.95, "neighbours_A": {"N": [2.11, 2.11, 2.14, 2.14]}, "next_atom_beyond_those_A": 2.88, "Voronoi_volume_A3": 14.1}, "nearest_atom_to_that_site_now_A": 2.07, "Ru_to_that_A": 2.61, "over_the_lowest_form_eV": {"r²SCAN": 2.01}}, {"form": "F", "Ru": {"height_A": 0.8, "neighbours_A": {"N": [2.07, 2.07]}, "next_atom_beyond_those_A": 2.48, "Voronoi_volume_A3": 16.1, "from_the_nearest_Ta_site_A": 1.64, "Bader_charge_e": -0.41, "moment_muB": -0.02}, "emptiest_Ta_site_before_it_was_emptied": {"height_A": 1.42, "neighbours_A": {"N": [1.96, 2.06]}, "next_atom_beyond_those_A": 2.88, "Voronoi_volume_A3": 17.0}, "nearest_atom_to_that_site_now_A": 1.64, "Ru_to_that_A": 1.64, "host_atoms_well_off_their_sites": 1, "over_the_lowest_form_eV": {"r²SCAN": 2.16}}, {"form": "G", "Ru": {"height_A": 1.22, "neighbours_A": {"N": [2.04, 2.04, 2.08, 2.26, 2.38]}, "next_atom_beyond_those_A": 2.87, "Voronoi_volume_A3": 12.0, "from_the_nearest_Ta_site_A": 0.38, "Bader_charge_e": 0.72}, "emptiest_Ta_site_before_it_was_emptied": {"height_A": 0.33, "neighbours_A": {"N": [2.06, 2.08, 2.18, 2.18, 2.18]}, "next_atom_beyond_those_A": 2.88, "Voronoi_volume_A3": 12.7}, "nearest_atom_to_that_site_now_A": 2.08, "Ru_to_that_A": 2.78, "over_the_lowest_form_eV": {"r²SCAN": 2.55}}, {"form": "H", "Ru": {"height_A": 0.75, "neighbours_A": {"N": [2.01, 2.09]}, "next_atom_beyond_those_A": 2.49, "Voronoi_volume_A3": 14.1, "from_the_nearest_Ta_site_A": 1.32, "Bader_charge_e": -0.59, "moment_muB": -0.01}, "emptiest_Ta_site_before_it_was_emptied": {"height_A": 0.95, "neighbours_A": {"N": [2.11, 2.11, 2.14, 2.14]}, "next_atom_beyond_those_A": 2.88, "Voronoi_volume_A3": 14.1}, "nearest_atom_to_that_site_now_A": 2.07, "Ru_to_that_A": 2.73, "host_atoms_well_off_their_sites": 2, "over_the_lowest_form_eV": {"r²SCAN": 5.01}}], "main_hops": [{"hop": 1, "between_forms": ["C", "F"], "atoms_that_move_A": [["Ru", 1.86], ["Ta", 1.46]], "Ru_at_the_top": {"height_A": 0.88, "neighbours_A": {"N": [1.99]}, "next_atom_beyond_those_A": 2.44, "Voronoi_volume_A3": 16.9, "Bader_charge_e": -0.52, "moment_muB": -0.01}, "top_over_its_two_ends_eV": {"r²SCAN": [1.73, 0.45]}, "top_over_the_lowest_form_eV": {"r²SCAN": 2.6}}, {"hop": 2, "between_forms": ["B", "B"], "atoms_that_move_A": [["Ta", 2.59]], "Ta_at_the_top": {"height_A": 3.59, "neighbours_A": {"N": [1.89, 1.91, 1.93]}, "next_atom_beyond_those_A": 3.09, "Voronoi_volume_A3": 14.2, "Bader_charge_e": 2.0}, "top_over_its_two_ends_eV": {"r²SCAN": [2.67, 2.67]}, "top_over_the_lowest_form_eV": {"r²SCAN": 3.47}}, {"hop": 3, "between_forms": ["C", "B"], "atoms_that_move_A": [["Ta", 3.43]], "Ta_at_the_top": {"height_A": 1.6, "neighbours_A": {"N": [1.94]}, "next_atom_beyond_those_A": 2.62, "Voronoi_volume_A3": 17.8, "Bader_charge_e": 1.04, "moment_muB": 0.03}, "top_over_its_two_ends_eV": {"r²SCAN": [2.6, 2.67]}, "top_over_the_lowest_form_eV": {"r²SCAN": 3.47}}, {"hop": 4, "between_forms": ["G", "D"], "atoms_that_move_A": [["Ru", 2.55]], "Ru_at_the_top": {"height_A": 0.27, "neighbours_A": {"N": [1.84, 1.84, 1.89]}, "next_atom_beyond_those_A": 2.63, "Voronoi_volume_A3": 13.3, "Bader_charge_e": 1.05, "moment_muB": 0.56}, "top_over_its_two_ends_eV": {"r²SCAN": [2.09, 2.82]}, "top_over_the_lowest_form_eV": {"r²SCAN": 4.64}}, {"hop": 5, "between_forms": ["one that isn't listed", "one that isn't listed"], "atoms_that_move_A": [["Ta", 3.13]], "Ta_at_the_top": {"height_A": 1.03, "neighbours_A": {"N": [1.94, 2.06]}, "next_atom_beyond_those_A": 2.53, "Voronoi_volume_A3": 15.3, "Bader_charge_e": 1.5}, "top_over_the_lowest_form_eV": {"r²SCAN": 5.2}}, {"hop": 6, "between_forms": ["H", "E"], "atoms_that_move_A": [["Ta", 1.48], ["Ta", 1.36]], "Ta_at_the_top": {"height_A": 0.36, "neighbours_A": {"N": [1.94, 2.07, 2.29], "Ru": [2.48]}, "next_atom_beyond_those_A": 2.79, "Voronoi_volume_A3": 14.5, "Bader_charge_e": 1.53, "moment_muB": 0.0}, "top_over_its_two_ends_eV": {"r²SCAN": [0.22, 3.22]}, "top_over_the_lowest_form_eV": {"r²SCAN": 5.23}}], "lowest_route_along_[0001]": {"hops_in_a_repeat": 5, "repeat_A": {"[0001]": 2.88, "[4-510]": 0.0}, "highest_hop": 3, "migration_barrier_eV": {"r²SCAN": 3.47, "PBEsol": 3.36, "RPBE": 3.12}}, "lowest_route_along_[4-510]": {"hops_in_a_repeat": 21, "repeat_A": {"[0001]": 2.89, "[4-510]": 7.77}, "highest_hop": 6, "migration_barrier_eV": {"r²SCAN": 5.23, "PBEsol": 5.23, "RPBE": 4.72}}}], "result": {"in the perfect crystal": {"migration_barrier_eV": {"r²SCAN": 3.57, "PBEsol": 3.88, "RPBE": 3.59}}, "along [0001]": {"migration_barrier_eV": {"r²SCAN": 3.47, "PBEsol": 3.36, "RPBE": 3.12}}, "along [4-510]": {"migration_barrier_eV": {"r²SCAN": 5.23, "PBEsol": 5.23, "RPBE": 4.72}}, "segregation_energy_eV_negative_if_bound": {"r²SCAN": -0.64, "PBEsol": -0.31, "RPBE": -0.23}, "easiest_top_over_the_lowest_state_in_the_perfect_crystal_eV": {"r²SCAN": 2.83, "PBEsol": 3.05, "RPBE": 2.9}, "easiest_direction_less_the_perfect_crystal_eV": {"r²SCAN": -0.1, "PBEsol": -0.52, "RPBE": -0.47}, "agreement": "The methods agree on the sign. In r²SCAN, PBEsol and RPBE the migration barrier is lower along the boundary. They span 0.42 eV, or 81% of the largest.", "with_the_segregation_energy_counted": {"about": "That difference plus the segregation energy is the change in the activation energy of the flux that this defect carries, while it's dilute and in equilibrium with the perfect crystal. A strongly bound one soon fills its sites, and then gains less. Another defect may carry more.", "easiest_direction_less_the_perfect_crystal_eV": {"r²SCAN": -0.75, "PBEsol": -0.84, "RPBE": -0.7}, "agreement": "The methods agree on the sign. In r²SCAN, PBEsol and RPBE that flux has a lower activation energy along the boundary. They span 0.14 eV, or 17% of the largest."}, "log10_rates": {"about": "The common logarithm of (kT/h) exp(−E/kT), per second, with that migration barrier as E. The prefactor is assumed, and entropies and correlation are left out, so it may be off by a few powers of ten. It's for a defect that is already there.", "at_100_C": {"easiest direction": {"r²SCAN": -34.0, "PBEsol": -32.5, "RPBE": -29.2, "spread": 4.8}, "perfect crystal": {"r²SCAN": -35.3, "PBEsol": -39.5, "RPBE": -35.6, "spread": 4.2}}, "at_400_C": {"easiest direction": {"r²SCAN": -12.8, "PBEsol": -12.0, "RPBE": -10.2, "spread": 2.6}, "perfect crystal": {"r²SCAN": -13.6, "PBEsol": -15.9, "RPBE": -13.7, "spread": 2.3}}}}, "structures": {"of": "Ru in place of Ta, with one Ta vacancy, at the boundary, relaxed in r²SCAN", "cell_A": [[5.7695, 7.7693, 0.0], [-5.7695, 7.7693, 0.0], [0.0, 0.0, 26.0802]], "boundary_at_z_A": 13.04, "symbols": "N N N N N N N N N N N N Ta Ta Ta Ta Ta Ta Ta Ta Ta Ta Ta Ta Ta Ta Ta Ta N N N N N N N N N N N N N N N N N N N N N N N N N N N N N N N N N N N N N N N N N N N N N N N N N N N N N N N N N N N N N N N N N N N N N N N N N N N N N N N N N N N N N N N N N N N N Ta Ta Ta Ta Ta Ta Ta Ta Ta Ta Ta Ta Ta Ta Ta Ta Ta Ta Ta Ta Ta Ta Ta Ta Ta Ta Ta Ta Ta Ta Ta Ta Ta Ta Ta Ta Ta Ta Ta Ta Ta Ta Ta Ta Ta Ta Ta Ta Ta Ta Ta Ta Ta Ta Ta Ta Ta Ta Ta Ta Ta Ta Ta Ta Ta Ta Ta Ta Ta Ta Ta Ta Ta Ta Ta Ta Ta Ta Ta Ta Ta Ta Ta Ta Ta Ta Ru", "lowest_form_A": [[-1.44, 12.62, 1.13], [-1.44, 9.42, 24.72], [-2.88, 11.55, 25.09], [1.44, 4.85, 1.13], [1.44, 1.65, 24.72], [0.0, 3.78, 25.09], [1.44, 12.62, 1.13], [1.44, 9.42, 24.72], [0.0, 11.55, 25.09], [4.33, 12.62, 1.13], [4.33, 9.42, 24.72], [2.88, 11.55, 25.09], [-1.44, 10.6, 0.33], [-1.44, 14.56, 1.42], [-1.44, 12.93, 24.48], [-2.88, 7.93, 25.13], [1.44, 2.83, 0.33], [1.44, 6.79, 1.42], [1.44, 5.16, 24.48], [0.0, 0.16, 25.13], [1.44, 10.6, 0.33], [1.44, 14.56, 1.42], [1.44, 12.93, 24.48], [0.0, 7.93, 25.13], [4.33, 10.6, 0.33], [4.33, 14.56, 1.42], [4.33, 12.93, 24.48], [2.88, 7.93, 25.13], [-1.44, 10.38, 2.4], [-1.45, 15.41, 3.3], [-1.45, 12.6, 4.16], [-1.45, 9.8, 5.1], [-1.46, 14.8, 6.08], [-1.45, 12.02, 7.02], [-1.43, 9.25, 7.99], [-1.38, 14.14, 8.94], [-1.44, 11.57, 9.77], [-1.4, 8.47, 10.75], [-1.46, 13.91, 11.67], [-2.88, 11.78, 12.03], [-1.45, 10.69, 14.16], [-1.44, 12.94, 15.43], [-1.44, 7.89, 16.32], [-1.44, 10.72, 17.18], [-1.44, 13.51, 18.14], [-1.44, 8.51, 19.08], [-1.44, 11.28, 20.06], [-1.44, 14.04, 21.02], [-1.44, 9.06, 21.97], [-1.44, 11.73, 22.8], [-1.44, 14.82, 23.82], [1.44, 2.61, 2.4], [1.45, 7.64, 3.3], [1.45, 4.83, 4.16], [1.45, 2.03, 5.1], [1.46, 7.03, 6.08], [1.45, 4.25, 7.02], [1.43, 1.48, 7.99], [1.38, 6.37, 8.94], [1.44, 3.8, 9.77], [1.4, 0.7, 10.75], [1.46, 6.14, 11.67], [0.02, 3.98, 12.06], [1.45, 2.92, 14.16], [1.44, 5.18, 15.43], [1.44, 0.12, 16.32], [1.44, 2.95, 17.18], [1.44, 5.74, 18.14], [1.44, 0.74, 19.08], [1.44, 3.51, 20.06], [1.44, 6.27, 21.02], [1.44, 1.3, 21.97], [1.44, 3.96, 22.8], [1.44, 7.05, 23.82], [1.44, 10.38, 2.4], [1.44, 15.42, 3.29], [1.44, 12.6, 4.15], [1.45, 9.79, 5.1], [1.45, 14.79, 6.05], [1.45, 12.02, 7.02], [1.4, 9.32, 7.91], [1.44, 14.22, 8.93], [1.48, 11.51, 9.77], [1.43, 8.55, 10.82], [1.43, 13.89, 11.68], [-0.02, 11.76, 12.06], [1.45, 10.67, 14.14], [1.44, 12.93, 15.43], [1.44, 7.89, 16.32], [1.44, 10.72, 17.18], [1.44, 13.51, 18.14], [1.44, 8.51, 19.08], [1.44, 11.28, 20.06], [1.44, 14.04, 21.02], [1.44, 9.06, 21.97], [1.44, 11.73, 22.8], [1.44, 14.82, 23.82], [4.33, 10.38, 2.4], [4.33, 15.42, 3.29], [4.33, 12.6, 4.15], [4.32, 9.79, 5.1], [4.32, 14.79, 6.05], [4.32, 12.02, 7.02], [4.36, 9.32, 7.91], [4.33, 14.22, 8.93], [4.29, 11.51, 9.77], [4.34, 8.55, 10.82], [4.34, 13.89, 11.68], [2.88, 11.73, 12.05], [4.32, 10.67, 14.14], [4.33, 12.93, 15.43], [4.33, 7.89, 16.32], [4.33, 10.72, 17.18], [4.33, 13.51, 18.14], [4.33, 8.51, 19.08], [4.33, 11.28, 20.06], [4.33, 14.04, 21.02], [4.33, 9.06, 21.97], [4.33, 11.73, 22.8], [4.33, 14.82, 23.82], [-2.88, 11.97, 2.55], [-2.88, 9.23, 3.48], [-2.88, 14.26, 4.46], [-2.88, 11.48, 5.44], [-2.88, 8.69, 6.39], [-2.88, 13.7, 7.41], [-2.88, 10.92, 8.35], [-2.88, 8.13, 9.26], [-2.88, 13.16, 10.27], [-1.46, 10.36, 11.42], [-1.44, 12.72, 13.35], [-1.43, 8.75, 14.45], [-2.88, 11.35, 15.57], [-2.88, 14.07, 16.54], [-2.88, 9.05, 17.46], [-2.88, 11.83, 18.46], [-2.88, 14.61, 19.42], [-2.88, 9.61, 20.37], [-2.88, 12.38, 21.37], [-2.88, 15.16, 22.3], [-2.88, 10.19, 23.31], [0.0, 4.2, 2.55], [-0.0, 1.46, 3.48], [0.0, 6.49, 4.43], [0.0, 3.71, 5.42], [-0.0, 0.93, 6.38], [-0.0, 5.91, 7.35], [-0.0, 3.14, 8.32], [-0.12, 0.36, 9.26], [-0.01, 5.32, 10.24], [1.46, 2.59, 11.42], [0.04, 7.6, 12.09], [1.44, 4.95, 13.35], [1.43, 0.98, 14.45], [0.0, 3.57, 15.57], [0.0, 6.3, 16.52], [-0.0, 1.28, 17.46], [0.0, 4.06, 18.46], [-0.0, 6.84, 19.42], [0.0, 1.84, 20.37], [0.0, 4.61, 21.37], [0.0, 7.39, 22.3], [0.0, 2.42, 23.31], [-0.0, 11.97, 2.55], [0.0, 9.23, 3.48], [-0.0, 14.26, 4.43], [-0.0, 11.48, 5.42], [0.0, 8.7, 6.38], [0.0, 13.68, 7.35], [0.0, 10.91, 8.32], [0.12, 8.13, 9.26], [0.01, 13.09, 10.24], [1.38, 10.36, 11.53], [-0.04, 15.37, 12.09], [1.44, 12.72, 13.37], [1.46, 8.74, 14.46], [-0.0, 11.34, 15.57], [0.0, 14.07, 16.52], [0.0, 9.05, 17.46], [0.0, 11.83, 18.46], [0.0, 14.61, 19.42], [0.0, 9.61, 20.37], [0.0, 12.38, 21.37], [0.0, 15.16, 22.3], [0.0, 10.19, 23.31], [2.88, 11.97, 2.54], [2.88, 9.23, 3.49], [2.88, 14.26, 4.43], [2.88, 11.47, 5.43], [2.88, 8.72, 6.42], [2.88, 13.69, 7.34], [2.88, 10.89, 8.3], [2.88, 13.09, 10.27], [4.39, 10.36, 11.53], [2.88, 15.37, 12.07], [4.33, 12.72, 13.37], [4.31, 8.74, 14.46], [2.88, 11.33, 15.57], [2.88, 14.07, 16.52], [2.88, 9.06, 17.46], [2.88, 11.83, 18.46], [2.88, 14.61, 19.41], [2.88, 9.61, 20.37], [2.88, 12.38, 21.37], [2.88, 15.16, 22.3], [2.88, 10.19, 23.31], [-2.88, 15.44, 12.05]], "top_of_the_easiest_route_A": [[-1.44, 12.62, 1.13], [-1.44, 9.42, 24.72], [-2.88, 11.55, 25.09], [1.44, 4.85, 1.13], [1.44, 1.65, 24.72], [0.0, 3.78, 25.09], [1.44, 12.62, 1.13], [1.44, 9.42, 24.72], [0.0, 11.55, 25.09], [4.33, 12.62, 1.13], [4.33, 9.42, 24.72], [2.88, 11.55, 25.09], [-1.44, 10.6, 0.33], [-1.44, 14.56, 1.42], [-1.44, 12.93, 24.48], [-2.88, 7.93, 25.13], [1.44, 2.83, 0.33], [1.44, 6.79, 1.42], [1.44, 5.16, 24.48], [0.0, 0.16, 25.13], [1.44, 10.6, 0.33], [1.44, 14.56, 1.42], [1.44, 12.93, 24.48], [0.0, 7.93, 25.13], [4.33, 10.6, 0.33], [4.33, 14.56, 1.42], [4.33, 12.93, 24.48], [2.88, 7.93, 25.13], [-1.44, 10.38, 2.4], [-1.44, 15.42, 3.29], [-1.44, 12.6, 4.15], [-1.43, 9.81, 5.11], [-1.43, 14.81, 6.05], [-1.43, 12.04, 7.02], [-1.43, 9.28, 7.99], [-1.42, 14.26, 8.93], [-1.43, 11.6, 9.76], [-1.41, 8.53, 10.79], [-1.42, 13.92, 11.68], [-2.84, 11.8, 12.05], [-1.42, 10.7, 14.17], [-1.44, 12.94, 15.44], [-1.44, 7.94, 16.29], [-1.44, 10.71, 17.17], [-1.47, 13.5, 18.14], [-1.46, 8.49, 19.06], [-1.46, 11.26, 20.06], [-1.46, 14.03, 21.03], [-1.45, 9.06, 21.96], [-1.45, 11.72, 22.8], [-1.45, 14.82, 23.82], [1.45, 2.61, 2.4], [1.45, 7.66, 3.29], [1.45, 4.84, 4.15], [1.45, 2.04, 5.11], [1.45, 7.04, 6.05], [1.46, 4.27, 7.03], [1.46, 1.51, 8.0], [1.46, 6.49, 8.94], [1.46, 3.8, 9.82], [1.46, 0.77, 10.81], [1.46, 6.15, 11.68], [0.0, 4.03, 12.05], [1.47, 3.0, 14.06], [1.42, 5.16, 15.46], [1.38, 0.17, 16.44], [1.44, 2.92, 17.16], [1.44, 5.73, 18.13], [1.45, 0.72, 19.09], [1.44, 3.5, 20.05], [1.44, 6.27, 21.02], [1.44, 1.29, 21.97], [1.44, 3.95, 22.8], [1.44, 7.05, 23.82], [1.45, 10.38, 2.4], [1.45, 15.42, 3.29], [1.45, 12.6, 4.15], [1.45, 9.81, 5.11], [1.45, 14.81, 6.05], [1.46, 12.04, 7.02], [1.46, 9.28, 7.99], [1.46, 14.26, 8.92], [1.46, 11.6, 9.75], [1.46, 8.51, 10.8], [1.46, 13.89, 11.62], [0.01, 11.77, 12.04], [1.46, 10.72, 14.17], [1.45, 13.04, 15.38], [1.41, 7.88, 16.31], [1.46, 10.75, 17.16], [1.36, 13.46, 18.25], [1.44, 8.51, 19.07], [1.44, 11.27, 20.06], [1.44, 14.04, 21.03], [1.44, 9.06, 21.96], [1.44, 11.72, 22.8], [1.44, 14.82, 23.82], [4.33, 10.38, 2.4], [4.33, 15.42, 3.29], [4.34, 12.6, 4.15], [4.34, 9.81, 5.11], [4.34, 14.81, 6.05], [4.34, 12.04, 7.03], [4.34, 9.28, 7.99], [4.34, 14.26, 8.93], [4.35, 11.58, 9.77], [4.35, 8.5, 10.79], [4.36, 13.92, 11.68], [2.9, 11.77, 12.04], [4.34, 10.67, 14.13], [4.39, 12.87, 15.4], [4.34, 7.88, 16.33], [4.29, 10.74, 17.17], [4.38, 13.46, 18.22], [4.3, 8.51, 19.09], [4.31, 11.27, 20.05], [4.32, 14.04, 21.02], [4.32, 9.06, 21.97], [4.32, 11.72, 22.8], [4.32, 14.82, 23.81], [-2.88, 11.98, 2.55], [-2.88, 9.24, 3.49], [-2.88, 14.27, 4.43], [-2.88, 11.49, 5.44], [-2.87, 8.71, 6.39], [-2.87, 13.71, 7.34], [-2.87, 10.94, 8.35], [-2.87, 8.17, 9.27], [-2.87, 13.13, 10.27], [-1.42, 10.42, 11.43], [-2.86, 15.39, 12.11], [-1.42, 12.73, 13.36], [-2.9, 11.28, 15.52], [-2.9, 14.07, 16.51], [-2.89, 8.99, 17.4], [-2.9, 11.81, 18.45], [-2.9, 14.6, 19.41], [-2.89, 9.59, 20.36], [-2.89, 12.37, 21.36], [-2.89, 15.15, 22.3], [-2.89, 10.19, 23.31], [0.0, 4.21, 2.55], [0.01, 1.47, 3.49], [0.01, 6.5, 4.43], [0.01, 3.72, 5.44], [0.01, 0.94, 6.39], [0.01, 5.94, 7.35], [0.02, 3.17, 8.35], [0.02, 0.4, 9.28], [0.02, 5.36, 10.28], [1.45, 2.62, 11.62], [0.04, 7.63, 12.12], [1.46, 4.99, 13.41], [0.03, 3.51, 15.52], [-0.15, 6.29, 16.5], [-0.03, 1.29, 17.48], [-0.0, 4.06, 18.47], [-0.01, 6.83, 19.41], [-0.01, 1.83, 20.38], [-0.0, 4.61, 21.38], [-0.01, 7.38, 22.3], [-0.0, 2.42, 23.31], [0.0, 11.98, 2.55], [0.01, 9.24, 3.49], [0.01, 14.27, 4.43], [0.01, 11.49, 5.43], [0.01, 8.71, 6.38], [0.01, 13.72, 7.34], [0.02, 10.94, 8.33], [0.02, 8.16, 9.27], [0.02, 13.14, 10.26], [1.46, 10.41, 11.42], [0.02, 15.38, 12.14], [1.46, 12.73, 13.34], [1.42, 8.78, 14.47], [0.0, 11.37, 15.58], [0.08, 14.05, 16.6], [-0.02, 9.05, 17.43], [-0.02, 11.82, 18.49], [-0.02, 14.6, 19.44], [-0.01, 9.6, 20.37], [-0.01, 12.37, 21.38], [-0.0, 15.15, 22.3], [-0.0, 10.19, 23.31], [2.89, 11.98, 2.55], [2.89, 9.24, 3.49], [2.89, 14.27, 4.43], [2.9, 11.49, 5.44], [2.9, 8.71, 6.38], [2.9, 13.71, 7.34], [2.9, 10.94, 8.34], [2.9, 8.16, 9.27], [2.91, 13.12, 10.26], [4.35, 10.39, 11.48], [2.89, 15.36, 12.04], [4.34, 12.72, 13.36], [4.37, 8.73, 14.46], [2.91, 11.4, 15.54], [2.06, 15.48, 14.64], [2.87, 9.06, 17.45], [2.88, 11.87, 18.48], [2.87, 14.57, 19.39], [2.88, 9.6, 20.37], [2.88, 12.38, 21.37], [2.88, 15.16, 22.29], [2.88, 10.19, 23.31], [-1.3, 8.8, 14.4]]}, "notes_on_the_results": {"doubts": ["For Ru in place of Ta, with one Ta vacancy, in the perfect crystal: the final single point at its highest point in any direction is magnetic, which lowers it by 0.06 eV in r²SCAN, and it wasn't relaxed in that state."]}, "run_times": ["search for forms and paths on the learned potential PET-MAD, 2 runs (127 to 207 atoms): 17 to 11,110 s each on 16 vCPUs (AMD EPYC).", "r²SCAN relaxations of forms, paths and saddles in the DFT code, 30 runs (127 to 207 atoms): 12 to 315 s each on one H100.", "force constants on the learned potential PET-MAD, from which DFT's optimiser starts, 28 runs (127 to 207 atoms): 48 to 456 s each on 8 vCPUs (AMD EPYC, AMD EPYC 9755, Intel Xeon).", "search for forms and paths on the learned potential PET-MAD, 16 runs (127 to 207 atoms): 1 to 6,206 s each on 8 vCPUs (AMD EPYC, AMD EPYC 9755, Intel Xeon).", "r²SCAN single point, with a search for lower electronic states, in the DFT code, 22 runs (127 to 432 atoms): 43 to 260 s each on one H100.", "PBEsol stresses of the perfect crystal, for its lattice, in the DFT code (2 atoms): 7 s on 16 vCPUs (AMD EPYC).", "PBEsol single point, with a search for lower electronic states, in the DFT code, 7 runs (127 to 207 atoms): 27 to 46 s each on one H100.", "RPBE stresses of the perfect crystal, for its lattice, in the DFT code (2 atoms): 10 s on 16 vCPUs (AMD EPYC).", "RPBE single point, with a search for lower electronic states, in the DFT code, 7 runs (127 to 207 atoms): 26 to 68 s each on one H100.", "r²SCAN single point, with a search for lower electronic states, in the DFT code, 2 runs (128 to 208 atoms): 491 to 4,713 s each on 16 vCPUs (AMD EPYC, AMD EPYC 9755).", "PBEsol single point, with a search for lower electronic states, in the DFT code, 2 runs (128 to 208 atoms): 308 to 1,397 s each on 16 vCPUs (AMD EPYC, Intel Xeon 6975P-C).", "RPBE single point, with a search for lower electronic states, in the DFT code, 2 runs (128 to 208 atoms): 261 to 1,373 s each on 16 vCPUs (AMD EPYC, Intel Xeon 6975P-C).", "r²SCAN relaxations of forms, paths and saddles in the DFT code, 12 runs (127 atoms): 748 to 1,805 s each on 8 vCPUs (AMD EPYC 9755).", "r²SCAN relaxation (127 atoms): 567 s on 8 vCPUs (AMD EPYC 9755).", "r²SCAN relaxation (431 atoms): 33 s on one H100."]}